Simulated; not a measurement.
{"formula": "YFeB2", "space_group": "Pnma", "property": "magnetocrystalline anisotropy and orbital moments", "method": {"name": "r²SCAN with spin–orbit coupling, in the projected form, by second variation, summed by tetrahedra, without the spins' canting", "program": "dft", "known_error": "On 20 ferromagnetic metals in our tests, given their measured structures and orders, it had the measured easy direction for 16 and the anisotropy constant within a factor of two for 10, but another order can reverse its sign. r²SCAN has no unique form for spins that can tilt. On 60 random magnets with small cells, in the DFT code but with smearing, older PAW data and coarser k-meshes, the spin–orbit part in its multicollinear form, which we trust less, differed from the projected form's by a median of 21%, and had the other sign for 6."}, "notes": ["The anisotropy is for 0 K, and includes the dipolar energy. We haven't tested the orbital moments against measurements.", "The remaining notes are on the crystal's structure and ground state.", "r²SCAN puts the magnetic metals Cr, Fe and Co too low in energy beside many of their compounds, so one that has been made can seem unstable, most of all where that element is among its competing phases.", "r²SCAN can give a metal moments that are too large, or that the real one lacks, and can choose the wrong order."], "structure": {"cell": {"a": 5.865, "b": 5.213, "c": 6.188}, "sites": [["Y", "4c", 0.0065, 0.25, 0.1551], ["Fe", "4c", 0.1791, 0.25, 0.6832], ["B", "8d", 0.1252, 0.5834, 0.4564]], "relaxed_in": "r²SCAN", "starting_structure": "a calculated one, made by putting other elements into a structure from the Materials Project or the Crystallography Open Database and relaxing it with the learned potential PET-OMat"}, "values": {"anisotropy_constant_MJ_per_m3": 0.069, "anisotropy_energy_meV_per_magnetic_atom": 0.02, "easy_axis": "b", "hard_axis": "a", "direction_is_clear_of_the_k_point_error": false, "orbital_moments_μB": {"spins along b": {"Fe": 0.044}, "spins along c": {"Fe": 0.041}}}, "ground_state": {"method": "r²SCAN", "program": "dft", "energy_above_hull_meV_per_atom": 61, "magnetic_order": "antiferromagnetic"}, "notes_on_the_results": {"notes": ["In the calculated order, spins are parallel out to 3.05 Å, and opposed in all of the Fe–Fe pairs at 4.04 Å and in all at 4.13 Å. The real crystal's pattern can be another.", "Spin–orbit coupling is added to the collinear state by second variation. In r²SCAN the spin moments within atomic spheres are Fe ±2.03 μB.", "The easiest direction comes out as b. Spins along c cost 0.0203 meV per magnetic atom more, and along a, the hardest, 0.2135. The barrier between the first two is K = 0.069 MJ/m³, to within about 0.057 from the k-points and how they are summed. K is too near its error, so which direction is easier isn't settled.", "In meV per magnetic atom, the energy along c less that along b is made of +0.0192 from spin–orbit coupling in second variation with smearing, −0.0006 from removing the smearing and +0.0016 from the dipolar fields between the atoms (without a sample's shape). Half the change in each element's spin–orbit energy is Y +0.0497, Fe −0.0302, B −0.0001. That splits what two elements cause together equally between them, and would add up to the first part if second order were exact.", "Orbital moments are means over a site's atoms, projected on orthogonalised (Löwdin) atomic orbitals, in second variation, and positive where parallel to the atom's spin.", "The dipolar part is summed over the spin density of the run without spin–orbit coupling. It leaves out each atom's field on itself, taking an atom to be all the points that lie nearest to it. With touching spheres as the atoms, it would be +0.0038 meV per magnetic atom, in place of +0.0016.", "In its projected form, r²SCAN sees the spin density only along the direction that is being tested, so a tilt of the spins away from that direction has no exchange field. Symmetry lets the spins cant when they lie along some of these directions. The projected form leaves out the energy of that canting, which can exceed the whole anisotropy, and reverse its sign.", "The finest k-mesh has 1,728 points. The directions' energies are summed on it by tetrahedra, which have no smearing but converge more slowly with the k-mesh. The density, the spin and orbital moments and the elements' shares have a Gaussian smearing of 0.1 eV. The PAW data and the cutoff, of 561 eV, are the defaults of the DFT code."]}, "run_times": {"this_property": ["r²SCAN single point (16 atoms, 216 k-points, spin-polarised): 66 s on 4 vCPUs (Intel Xeon).", "NumPy and SciPy, dipolar sum over the spin density: 12 s on 4 vCPUs (Intel Xeon).", "r²SCAN single point with force-theorem magnetic anisotropy, continued from the converged state (16 atoms, 216 k-points, 1,728-point k-mesh for the non-self-consistent bands, spin-polarised): 10 min on 4 vCPUs (Intel Xeon).", "Together these used 46 vCPU-minutes."]}}